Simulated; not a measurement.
{"formula": "ZnGeAsP", "space_group": "Cc", "property": "lattice thermal conductivity", "of": {"temperature_K": 300}, "method": {"name": "the phonons' Boltzmann equation with three-phonon, four-phonon and isotope scattering, and wave-like tunnelling between branches, on forces from r²SCAN", "program": "The DFT code, phono3py 4.13 and FourPhonon 1.3, with our own scripts for the force constants", "known_error": "In our test of r²SCAN near 300 K on 44 crystals that are bonded in three dimensions, it lay typically 13% above single crystals' measured values and 50% above polycrystals', and one in ten was off by a factor of 2."}, "notes": ["As and P are ordered here on sites with like surroundings, over which a real sample may mix them at random. The conductivity is the ordered model's. Scattering by disorder is left out, so the disordered alloy's may be several times lower, above all where it mixes unlike masses.", "The conductivity is a mean over directions, for the perfect lattice as it is at 0 K, whether or not that survives to this temperature.", "The force constants were fitted to the forces in 178 randomly displaced supercells, with Born charges found by perturbation theory with r²SCAN.", "The strongest bonds set the cubic forces' share, which says little of a loosely held atom.", "The carriers' medians are weighted by the heat that each mode carries, and that of the free path needn't be the product of the other two. These medians follow whichever modes still carry the heat, so more scattering can raise them.", "Branches are counted from the lowest at each wavevector.", "The phonons' mesh has 1,458 wavevectors, and a listed mode's share of the heat is that of all its equivalent wavevectors together. The modes nearest Γ also stand for the longer waves that the mesh misses, so their shares, and those of the lowest frequencies, depend on the mesh.", "The grains' walls are taken to scatter every phonon. The values by axis within one grain have the bulk crystal's tunnelling.", "Wavevectors q are in the reciprocal axes of the conventional cell. After ≡ comes the shortest equivalent one.", "The remaining notes are on the crystal's structure and ground state.", "The gap in r²SCAN is typically 20 to 30% too narrow, by our tests."], "values": {"conductivity_W_per_m_K": 22, "conductivity_by_axis_W_per_m_K": {"a": 22, "b": 21, "c": 22}, "principal_conductivities_W_per_m_K": [21, 22, 24], "isotopically_pure_conductivity_W_per_m_K": 23, "conductivity_in_100_nm_grains_W_per_m_K": 8.0, "conductivity_by_axis_within_one_100_nm_grain_W_per_m_K": {"a": 8.0, "b": 7.9, "c": 7.8}, "frequency_below_which_heat_is_carried_in_100_nm_grains_cm-1": {"50%": 72, "90%": 154}, "percent_of_heat_by_the_lowest_three_branches_in_100_nm_grains": 61, "lattice_thermal_diffusivity_mm2_per_s": 13, "isochoric_heat_capacity_MJ_per_m3_K": 1.77, "heat_carriers": {"median_free_path_nm": 250, "median_speed_km_per_s": 2.8, "median_lifetime_ps": 81, "percent_of_heat_capacity_that_carries_half_the_heat": 0.77}, "frequency_below_which_heat_is_carried_cm-1": {"50%": 51, "90%": 106}, "percent_of_heat_by_frequency_cm-1": {"0 to 20": 7, "20 to 40": 26, "40 to 60": 29, "60 to 80": 20, "80 to 100": 6, "100 to 120": 4, "120 to 140": 2, "140 to 160": 2, "over 160": 3}, "percent_of_heat_by_branch": {"1": 32, "2": 26, "3": 25, "4": 2, "5": 2, "6": 2, "7 to 24": 10}, "modes_that_carry_the_most_heat": [{"branch": 3, "at": "q = (1/9, 0, 0)", "equivalent_wavevectors": 2, "frequency_cm-1": 34, "speed_km_per_s": 5.7, "lifetime_ps": 260, "percent_of_heat": 2.5}, {"branch": 3, "at": "q = (0, 0, 1/9)", "equivalent_wavevectors": 2, "frequency_cm-1": 34, "speed_km_per_s": 5.0, "lifetime_ps": 330, "percent_of_heat": 2.5}, {"branch": 3, "at": "q = (1/9, 1/9, 0)", "equivalent_wavevectors": 4, "frequency_cm-1": 40, "speed_km_per_s": 5.2, "lifetime_ps": 180, "percent_of_heat": 2.3}, {"branch": 3, "at": "q = (1/9, 1/9, −1/9)", "equivalent_wavevectors": 4, "frequency_cm-1": 41, "speed_km_per_s": 5.3, "lifetime_ps": 170, "percent_of_heat": 2.2}, {"branch": 1, "at": "q = (0, 1/9, 0)", "equivalent_wavevectors": 2, "frequency_cm-1": 11, "speed_km_per_s": 2.5, "lifetime_ps": 1300, "percent_of_heat": 1.8}, {"branch": 3, "at": "q = (0, 1/9, 1/9)", "equivalent_wavevectors": 4, "frequency_cm-1": 46, "speed_km_per_s": 5.5, "lifetime_ps": 120, "percent_of_heat": 1.7}, {"branch": 1, "at": "q = (1/9, 1/9, 0)", "equivalent_wavevectors": 4, "frequency_cm-1": 21, "speed_km_per_s": 3.3, "lifetime_ps": 310, "percent_of_heat": 1.6}, {"branch": 2, "at": "q = (1/9, 0, −1/9)", "equivalent_wavevectors": 2, "frequency_cm-1": 17, "speed_km_per_s": 2.9, "lifetime_ps": 580, "percent_of_heat": 1.4}], "heat_capacity_weighted_anharmonic_linewidth_percent_of_frequency": 0.72, "cubic_forces_at_classical_thermal_displacements_percent_of_harmonic": 16, "four_phonon_percent_of_heat_carrying_phonons_scattering": 7, "tunnelling_percent_of_conductivity": 0}, "structure": {"cell": {"a": 7.87, "b": 7.863, "c": 6.72, "beta": 125.5}, "sites": [["Zn", "4a", 0, 0.1345, 0], ["Ge", "4a", 0.0136, 0.3798, 0.5001], ["As", "4a", 0.1341, 0.1245, 0.7501], ["P", "4a", 0.1317, 0.3781, 0.2505]], "relaxed_in": "r²SCAN", "starting_structure": "a calculated one from the Open Quantum Materials Database"}, "ground_state": {"method": "r²SCAN", "program": "dft", "energy_above_hull_meV_per_atom": 3, "magnetic_order": "none"}, "notes_on_the_results": {"notes": ["The direction of the lowest principal value lies along b.", "The conductivity would be 8% higher without four-phonon scattering, and 1% lower in the relaxation-time approximation.", "Our own correction for the longest sound waves, which phono3py's mesh samples poorly, gives 12% of the conductivity.", "By the fitted force constants, the lowest optical mode at Γ is 86 cm⁻¹, moving the atoms mostly along b, with 48% of its kinetic energy on Zn, 29% on As and 17% on Ge; and the lowest mode of the waves that double the cell, at the zone-boundary point q = (1, 0, 0) ≡ (0, 1, 0), is 67 cm⁻¹, with 45% of its kinetic energy on Zn, 36% on As and 14% on Ge.", "A separate calculation of its harmonic spectrum, by frozen waves, found no imaginary mode at its own wavevectors."]}, "run_times": {"this_property": ["Drawing of randomly displaced supercells: 1 s on 4 vCPUs (Intel Xeon).", "r²SCAN single point, 78 runs: from 8 s (40 atoms, 9 k-points) to 23 s (40 atoms, 24 k-points) on 16 vCPUs, summing to 16 min.", "r²SCAN single point, 104 runs: from 14 s (24 atoms, 12 k-points) to 36 s (32 atoms, 12 k-points) on 4 vCPUs (AMD EPYC), summing to 43 min.", "r²SCAN DFPT permittivity and Born charges with their ground state (8 atoms, 128 k-points, 432-point k-mesh for the density and further k-points of its own for the field's response): 69 s on 16 vCPUs (AMD EPYC).", "phono3py and FourPhonon, phonon Boltzmann transport with three-phonon scattering and randomly sampled four-phonon processes, after a fit of force constants to given forces (8 atoms, 1,458 three-phonon q-points): 6.3 min on 16 vCPUs (Intel Xeon).", "Together these used 9.2 vCPU-hours."]}}